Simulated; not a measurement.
{"formula": "CaIrGaAl", "space_group": "Cmc2_1", "property": "plasma frequency and Fermi velocity", "method": {"name": "r²SCAN", "program": "The DFT code and BoltzTraP2 26.3.1", "known_error": "In our tests on 28 metals, its plasma frequencies missed the measured ones by 13% in the median and were mostly too high, most of all in the magnets Fe and FeSn, at 1.7 and 2.6 times the measured."}, "notes": ["BoltzTraP2 interpolated the bands from 4060 irreducible k-points. The sums over the Fermi surface are at 300 K, without spin–orbit coupling. The plasma frequency is Drude's, unscreened. All electrons are taken to have one mean free path λ, which isn't calculated. Correlations that make electrons heavier are left out."], "values": {"plasma_frequency_eV": 4.68, "rms_fermi_velocity_1e5_m_per_s": 6.04, "resistivity_times_mean_free_path_1e-16_ohm_m2": 14.5, "lowest_plasma_frequency_eV": 2.46, "highest_plasma_frequency_eV": 5.57, "resistivity_times_mean_free_path_along_best_axis_1e-16_ohm_m2": 10.9, "resistivity_times_mean_free_path_along_worst_axis_1e-16_ohm_m2": 39.4}, "structure": {"cell": {"a": 4.149, "b": 10.595, "c": 7.177}, "sites": [["Ca", "4a", 0, 0.0581, 0], ["Ir", "4a", 0, 0.2158, 0.4958], ["Ga", "4a", 0, 0.3386, 0.1923], ["Al", "4a", 0, 0.3259, 0.8076]], "relaxed_in": "r²SCAN", "starting_structure": "a calculated one from the Open Quantum Materials Database"}, "ground_state": {"method": "r²SCAN", "program": "dft", "energy_above_hull_meV_per_atom": 71, "magnetic_order": "none"}, "notes_on_the_results": {"notes": ["The plasma frequency is 5.57 eV along c, 5.35 along a and 2.46 along b, with a root mean square of 4.68. On their own k-mesh, these sums have 0.45 states per eV and atom at the Fermi level.", "The resistivity times λ is 10.9 × 10⁻¹⁶ Ω m² along c, 11.2 along a and 39.4 along b, with a harmonic mean of 14.5."]}, "run_times": {"this_property": ["r²SCAN single point with band energies (8 atoms, 288 k-points, bands at 102 k-points): 24 s on 4 vCPUs (AMD EPYC).", "r²SCAN single point with band energies, 9 runs (8 atoms, 288 k-points): from 11 s (bands at 228 k-points) to 34 s (bands at 2,030 k-points) on 16 vCPUs (AMD EPYC), summing to 3.1 min.", "BoltzTraP2, band interpolation and Boltzmann transport, 4 runs (8 atoms): from 5 s (5 bands, 102 irreducible k-points) to 13 s (6 bands, 1,540 irreducible k-points) on 4 vCPUs (Intel Xeon), summing to 30 s.", "BoltzTraP2, band interpolation and Boltzmann transport (8 atoms, 6 bands, 4,060 irreducible k-points): 54 s on 32 vCPUs (Intel Xeon).", "Together these used 82 vCPU-minutes."]}}